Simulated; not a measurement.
{"formula": "CuPtIrS4", "space_group": "Imma", "property": "spin–orbit splittings at the band edges", "method": {"name": "r²SCAN with spin–orbit coupling", "program": "dft", "known_error": "In our tests on 11 semiconductors with no atom heavier than tellurium, r²SCAN's split-off energies were typically 5% under the measured ones (in Carrier and Wei, arXiv:cond-mat/0403409), while its gaps are usually too narrow, and its spin splittings have had only one test against measurement (Sakano et al., arXiv:1205.3005)."}, "notes": ["The bands, and so the gap, were made self-consistent with spin–orbit coupling, with no atom moved.", "The crystal has an inversion, which with time reversal keeps every level twofold, so no band's spins are split.", "Coordinates of k are in the reciprocal axes of the conventional cell.", "The remaining notes are on the crystal's structure and ground state.", "r²SCAN puts Cu's and Ag's filled d levels too high, so such a compound's gap is typically 0.6 to 1.1 eV too narrow, and can close."], "values": {"r²SCAN_gap_without_the_coupling_eV": 0.3, "r²SCAN_gap_with_the_coupling_eV": 0.3, "valence_top_at": "zone-boundary point k = (0, 0, 1)", "conduction_bottom_at": "zone-boundary point k = (0, 0, 1)", "valence_spin_splitting_meV": 0, "valence_spin_splitting_coefficient_α_eV_Å": 0, "conduction_spin_splitting_meV": 0, "conduction_spin_splitting_coefficient_α_eV_Å": 0}, "structure": {"cell": {"a": 7.013, "b": 7.018, "c": 9.905}, "sites": [["Cu", "4e", 0, 0.25, 0.6224], ["Pt", "4c", 0.25, 0.25, 0.25], ["Ir", "4a", 0, 0, 0], ["S", "8h", 0, 0.0183, 0.2387], ["S", "8i", 0.2273, 0.25, 0.0086]], "relaxed_in": "r²SCAN", "starting_structure": "a calculated one from the Alexandria database"}, "ground_state": {"method": "r²SCAN", "program": "dft", "energy_above_hull_meV_per_atom": 0, "magnetic_order": "none"}, "notes_on_the_results": {"notes": ["Without the coupling, the valence edge at the zone-boundary point k = (0, 0, 1) has three levels within 495 meV. With it, the second pair of levels there lies 213 meV lower than the first, and the third 600 meV lower. The closest fit to one threefold level has a split-off energy of 328 meV. That doesn't count as a value, since levels so far apart may be unrelated, and fit by chance.", "Without the coupling, the conduction edge isn't a threefold level that lies clear of the other bands, so it gets no split-off energy."]}, "run_times": {"this_property": ["r²SCAN+SOC single point with band energies (14 atoms, 4×4×4 k-mesh, with a search for the band edges over many further k-points): 17 s on 16 vCPUs (AMD EPYC)."]}}